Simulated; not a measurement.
{"formula": "C18H18O2", "space_group": "P-1", "property": "electric field gradients and quadrupole couplings", "method": {"name": "r²SCAN+rVV10", "program": "dft", "known_error": "In our tests on 74 crystals, 83 quadrupole couplings of various elements lay typically 10% from the measured ones, and within 25% four times in five, though small ones can be far off."}, "notes": ["The gradients are for atoms at rest. Vzz is the tensor's principal value of largest size. A coupling is the size of eQVzz/h, for the isotope's tabulated quadrupole moment Q (Stone, IAEA, INDC(NDS)-0833, 2021). A site's number counts its element's sites in the structure's order.", "Our tests had no ²H. Where water or a CH₃, NH₃ or NH₄ group turns, a measured coupling is an average, and can be far smaller.", "The remaining notes are on the crystal's structure and ground state.", "In a crystal of molecules, the gap in r²SCAN+rVV10 was typically 35 to 45% narrower than by G₀W₀ in our tests."], "caution": "Some of these results are doubtful; see the notes after them.", "values": {"sites": {"C1": {"Vzz_1e21_V_per_m2": 1.07, "asymmetry": 0.09}, "C2": {"Vzz_1e21_V_per_m2": 4.11, "asymmetry": 0.79}, "C3": {"Vzz_1e21_V_per_m2": -2.03, "asymmetry": 0.97}, "C4": {"Vzz_1e21_V_per_m2": 0.68, "asymmetry": 0.88}, "C5": {"Vzz_1e21_V_per_m2": 2.92, "asymmetry": 0.51}, "C6": {"Vzz_1e21_V_per_m2": 2.81, "asymmetry": 0.19}, "C7": {"Vzz_1e21_V_per_m2": 2.33, "asymmetry": 0.82}, "C8": {"Vzz_1e21_V_per_m2": -0.8, "asymmetry": 0.35}, "C9": {"Vzz_1e21_V_per_m2": 2.79, "asymmetry": 0.14}, "C10": {"Vzz_1e21_V_per_m2": 2.91, "asymmetry": 0.18}, "C11": {"Vzz_1e21_V_per_m2": 2.91, "asymmetry": 0.17}, "C12": {"Vzz_1e21_V_per_m2": 2.82, "asymmetry": 0.13}, "C13": {"Vzz_1e21_V_per_m2": 2.78, "asymmetry": 0.43}, "C14": {"Vzz_1e21_V_per_m2": 3.1, "asymmetry": 0.09}, "C15": {"Vzz_1e21_V_per_m2": 3.0, "asymmetry": 0.09}, "C16": {"Vzz_1e21_V_per_m2": 2.84, "asymmetry": 0.15}, "C17": {"Vzz_1e21_V_per_m2": 3.01, "asymmetry": 0.13}, "C18": {"Vzz_1e21_V_per_m2": 2.92, "asymmetry": 0.1}, "H1": {"Vzz_1e21_V_per_m2": 2.86, "asymmetry": 0.08, "isotope": "2H", "quadrupole_coupling_size_MHz": 0.198, "highest_NQR_line_MHz": 0.152}, "H2": {"Vzz_1e21_V_per_m2": 2.81, "asymmetry": 0.03, "isotope": "2H", "quadrupole_coupling_size_MHz": 0.194, "highest_NQR_line_MHz": 0.147}, "H3": {"Vzz_1e21_V_per_m2": 2.14, "asymmetry": 0.17, "isotope": "2H", "quadrupole_coupling_size_MHz": 0.148, "highest_NQR_line_MHz": 0.117}, "H4": {"Vzz_1e21_V_per_m2": 2.8, "asymmetry": 0.04, "isotope": "2H", "quadrupole_coupling_size_MHz": 0.193, "highest_NQR_line_MHz": 0.147}, "H5": {"Vzz_1e21_V_per_m2": 2.91, "asymmetry": 0.06, "isotope": "2H", "quadrupole_coupling_size_MHz": 0.201, "highest_NQR_line_MHz": 0.154}, "H6": {"Vzz_1e21_V_per_m2": 2.81, "asymmetry": 0.03, "isotope": "2H", "quadrupole_coupling_size_MHz": 0.194, "highest_NQR_line_MHz": 0.147}, "H7": {"Vzz_1e21_V_per_m2": 2.88, "asymmetry": 0.06, "isotope": "2H", "quadrupole_coupling_size_MHz": 0.199, "highest_NQR_line_MHz": 0.152}, "H8": {"Vzz_1e21_V_per_m2": 2.79, "asymmetry": 0.05, "isotope": "2H", "quadrupole_coupling_size_MHz": 0.193, "highest_NQR_line_MHz": 0.147}, "H9": {"Vzz_1e21_V_per_m2": 2.72, "asymmetry": 0.03, "isotope": "2H", "quadrupole_coupling_size_MHz": 0.188, "highest_NQR_line_MHz": 0.143}, "H10": {"Vzz_1e21_V_per_m2": 2.69, "asymmetry": 0.01, "isotope": "2H", "quadrupole_coupling_size_MHz": 0.186, "highest_NQR_line_MHz": 0.14}, "H11": {"Vzz_1e21_V_per_m2": 2.87, "asymmetry": 0.05, "isotope": "2H", "quadrupole_coupling_size_MHz": 0.198, "highest_NQR_line_MHz": 0.151}, "H12": {"Vzz_1e21_V_per_m2": 2.88, "asymmetry": 0.06, "isotope": "2H", "quadrupole_coupling_size_MHz": 0.199, "highest_NQR_line_MHz": 0.152}, "H13": {"Vzz_1e21_V_per_m2": 2.82, "asymmetry": 0.08, "isotope": "2H", "quadrupole_coupling_size_MHz": 0.195, "highest_NQR_line_MHz": 0.15}, "H14": {"Vzz_1e21_V_per_m2": 2.89, "asymmetry": 0.05, "isotope": "2H", "quadrupole_coupling_size_MHz": 0.2, "highest_NQR_line_MHz": 0.152}, "H15": {"Vzz_1e21_V_per_m2": 2.88, "asymmetry": 0.06, "isotope": "2H", "quadrupole_coupling_size_MHz": 0.199, "highest_NQR_line_MHz": 0.152}, "H16": {"Vzz_1e21_V_per_m2": 2.83, "asymmetry": 0.07, "isotope": "2H", "quadrupole_coupling_size_MHz": 0.196, "highest_NQR_line_MHz": 0.15}, "H17": {"Vzz_1e21_V_per_m2": 2.85, "asymmetry": 0.06, "isotope": "2H", "quadrupole_coupling_size_MHz": 0.197, "highest_NQR_line_MHz": 0.151}, "H18": {"Vzz_1e21_V_per_m2": 2.83, "asymmetry": 0.07, "isotope": "2H", "quadrupole_coupling_size_MHz": 0.195, "highest_NQR_line_MHz": 0.15}, "O1": {"Vzz_1e21_V_per_m2": -13.2, "asymmetry": 0.32, "Vzz_axis": "at 86° to its shortest bond (to C)", "isotope": "17O", "quadrupole_coupling_size_MHz": 8.16, "highest_NQR_line_MHz": 2.4}, "O2": {"Vzz_1e21_V_per_m2": 12.3, "asymmetry": 0.15, "Vzz_axis": "at 47° to the line to its nearest atom, an H", "isotope": "17O", "quadrupole_coupling_size_MHz": 7.6, "highest_NQR_line_MHz": 2.27}}}, "structure": {"cell": {"a": 8.753, "b": 9.096, "c": 9.373, "alpha": 100.13, "beta": 109.73, "gamma": 91.2}, "sites": [["C", "2i", 0.0105, 0.0906, 0.2269], ["C", "2i", 0.0351, 0.3611, 0.3433], ["C", "2i", 0.0387, 0.7056, 0.9337], ["C", "2i", 0.0627, 0.2483, 0.2156], ["C", "2i", 0.1684, 0.7835, 0.0434], ["C", "2i", 0.2265, 0.2286, 0.71], ["C", "2i", 0.2426, 0.2564, 0.2307], ["C", "2i", 0.2559, 0.7366, 0.194], ["C", "2i", 0.2835, 0.207, 0.0997], ["C", "2i", 0.303, 0.1039, 0.6686], ["C", "2i", 0.3176, 0.3659, 0.7788], ["C", "2i", 0.3673, 0.3025, 0.373], ["C", "2i", 0.4379, 0.7471, 0.2321], ["C", "2i", 0.4454, 0.2031, 0.1099], ["C", "2i", 0.4311, 0.7488, 0.7484], ["C", "2i", 0.4697, 0.1161, 0.6973], ["C", "2i", 0.4705, 0.6989, 0.6171], ["C", "2i", 0.4845, 0.3777, 0.8078], ["H", "2i", -0.0057, 0.5994, 0.9499], ["H", "2i", 0.0309, 0.0088, 0.1367], ["H", "2i", 0.063, 0.5677, 0.4401], ["H", "2i", 0.0827, 0.0667, 0.3391], ["H", "2i", 0.0965, 0.2191, 0.688], ["H", "2i", 0.1177, 0.9212, 0.7853], ["H", "2i", 0.1878, 0.1722, -0.0117], ["H", "2i", 0.215, 0.89, 0.0298], ["H", "2i", 0.2105, 0.6232, 0.1916], ["H", "2i", 0.2283, 0.8114, 0.286], ["H", "2i", 0.233, -0.0035, 0.6142], ["H", "2i", 0.2592, 0.4639, 0.8116], ["H", "2i", 0.3397, 0.3403, 0.4773], ["H", "2i", 0.3046, 0.7496, 0.7396], ["H", "2i", 0.3752, 0.6601, 0.5061], ["H", "2i", 0.4449, 0.5151, 0.1381], ["H", "2i", 0.4742, 0.1642, 0.0065], ["H", "2i", 0.4712, 0.9817, 0.335], ["O", "2i", 0.0349, 0.6764, 0.5733], ["O", "2i", 0.086, 0.5, 0.3523]], "relaxed_in": "r²SCAN+rVV10", "starting_structure": "a measured one from the Crystallography Open Database"}, "ground_state": {"method": "r²SCAN+rVV10", "program": "dft", "energy_above_hull_meV_per_atom": 154, "magnetic_order": "none"}, "notes_on_the_results": {"notes": ["By Löwdin's projections, O1's p orbital along the axis of Vzz holds 1.80 electrons, and the two across it 1.49 each on average; O2's p orbital along the axis of Vzz holds 1.37 electrons, and the two across it 1.73 each on average. These counts move charge from anions to cations, so they compare only between sites with like neighbours, and to about 0.03 electron. In our tests such counts followed large changes of a gradient, but not always those of about 10%.", "Where the asymmetry is near 1, Vzz's sign and axis say little.", "The remaining notes are on the crystal's structure and ground state.", "Its volume ends 8% smaller than in the measured structure from which it began. The calculation leaves out thermal and zero-point expansion."]}, "run_times": {"this_property": ["r²SCAN+rVV10 single point with electric field gradients (76 atoms, 64 k-points): 29 s on 16 vCPUs (Intel Xeon).", "r²SCAN+rVV10 single point (76 atoms, 64 k-points): 71 s on 16 vCPUs (Intel Xeon).", "Together these used 27 vCPU-minutes."]}}